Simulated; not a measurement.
{"material": "amorphous Hf₅₇Al₃₈Ti₅ oxide", "family": "amorphous high-κ oxides", "design": {"base": "Hf", "second": "Al", "second_percent": 38, "third": "Ti", "third_percent": 5, "fourth": null, "fourth_percent": 0, "nitrogen": 0}, "nominal_atomic_percent": {"Al": 13.52, "Hf": 20.28, "O": 64.41, "Ti": 1.78}, "method": "One cell of this glass, which learned potentials quenched from the melt and DFT then relaxed. One cell's values scatter about the glass's. Springs kept the hot anions from pairing. So fast a quench leaves more disorder than a real glass has, and the composition may really crystallise or unmix. VASP then calculated the cells in r²SCAN+rVV10 at one k-point, without spin. A cell counts as relaxed if no force is over 0.15 eV/Å. A learned potential proposes how the ions follow a strain or a field, and directions in which it slides are pinned. That can leave one cell's modulus a fifth too high. The moduli are Voigt's averages, an upper bound. Neighbours are counted within 1.32 times the cation's usual distance to its three nearest anions, and their means are over the cations. The mean bond length averages each kind of bond's median. The formation energy is from the elements' crystals and molecules, whose runs had their own cutoff and k-meshes, with no correction. The electrons' responses are plain r²SCAN's. The spectrum is of independent electrons on a finer mesh, with the empty bands raised by HSE06's shift. Tauc's line is fitted where α is 30,000 to 200,000 per cm, and no gap is given where it ends well below the cells' lowest transitions. The index is at 633 nm, from ε∞ in a finite field, with that spectrum's dispersion.", "check_against_measurements": {"summary": "Against measurements on dense films and bulk glasses of oxides and oxynitrides, this method's mean error, and its root-mean-square error in a change, were: density 1% low and 5% (45 cases); Young's modulus 18% low and 21% (29 cases); index 1% high and 3% (34 cases); dielectric constant κ 3% low and 37% (76 cases); Tauc gap 13% low and 23% (31 cases, and 1 with no value). Over amorphous materials of all sorts, they were 1% high and 2% for 50 bond lengths, and 1% high and 13% for 53 coordination numbers. No formation energy or thermal conductivity was compared.", "properties": {"density": {"bar": "met", "least_change_taken_as_resolved": "12%"}, "Young's modulus": {"bar": "missed, with an error in a change of 21% (23% among films), against a bar of 11% and 64% for predicting no change", "least_change_taken_as_resolved": "26%"}, "refractive index": {"bar": "missed, with an error in a change of 4.1% among films, against a bar of 3.5% and 19% for predicting no change", "least_change_taken_as_resolved": "7%"}, "dielectric constant κ": {"bar": "missed, with an error in a change of 37% (45% among films), against a bar of 15% and 90% for predicting no change", "least_change_taken_as_resolved": "57%"}, "Tauc gap": {"bar": "missed, with an error in a change of 23%, against a bar of 9% and 39% for predicting no change", "least_change_taken_as_resolved": "26%"}, "mean bond length": {"bar": "missed, with an error in a change of 2.7% among films, against a bar of 2% and 22% for predicting no change", "least_change_taken_as_resolved": "4%"}, "mean coordination number": {"bar": "missed, with an error in a change of 13% (15% among films), against a bar of 10% and 69% for predicting no change", "least_change_taken_as_resolved": "17%"}}}, "atoms_in_the_cell": {"Al": 14, "Hf": 21, "O": 65, "Ti": 1}, "density_g_per_cm3": 7.159, "youngs_modulus_gpa": 152.506, "mean_coordination": 5.639, "mean_bond_length_angstrom": 2.012, "formation_energy_ev_per_atom": -3.533, "static_dielectric_constant": 15.531, "refractive_index": 1.943, "tauc_gap_ev": 5.15, "bulk_modulus_gpa": 141.73, "shear_modulus_gpa": 57.739, "electronic_dielectric_constant": 3.681, "hse06_gap_between_levels_at_gamma_ev": 5.158, "failures": [], "structure_from_the_learned_potential": {"cubic_cell_side_angstrom": 10.666, "positions_angstrom": {"Al": [[0.967, 6.034, 4.651], [4.664, 4.871, 7.283], [1.061, 1.662, 10.442], [4.155, 6.397, 4.14], [9.25, 10.524, 5.7], [5.922, 7.098, 6.526], [3.769, 3.305, 0.841], [0.775, 7.603, 9.419], [5.939, 3.818, 3.113], [7.243, 4.014, 7.373], [10.374, 5.598, 7.078], [7.648, 2.479, 4.602], [3.556, 5.801, 10.002], [1.435, 6.182, 1.266]], "Hf": [[4.07, 8.686, 1.349], [8.943, 5.401, 10.131], [6.176, 0.145, 9.559], [4.324, 0.925, 3.485], [8.919, 8.465, 1.534], [8.658, 8.032, 7.945], [2.89, 7.396, 6.827], [6.584, 3.405, 10.401], [1.556, 8.963, 4.092], [9.283, 0.203, 9.619], [6.356, 7.444, 10.197], [1.262, 10.231, 7.703], [4.325, 10.415, 6.479], [4.016, 2.235, 8.747], [8.796, 7.219, 4.688], [2.056, 2.755, 5.98], [9.793, 2.556, 7.642], [10.617, 0.979, 3.273], [1.782, 3.633, 2.954], [9.423, 4.77, 2.609], [6.317, 8.944, 3.485]], "O": [[8.744, 6.672, 2.646], [3.476, 3.544, 7.224], [10.506, 3.035, 2.622], [0.066, 7.673, 4.513], [9.316, 0.614, 7.326], [1.171, 6.357, 6.495], [8.996, 10.335, 0.791], [8.047, 2.914, 6.28], [2.597, 4.643, 1.321], [4.287, 4.16, 9.999], [5.236, 9.194, 10.211], [0.222, 10.382, 5.054], [3.589, 1.395, 5.433], [1.374, 1.965, 4.223], [0.306, 3.943, 6.885], [5.259, 10.256, 2.221], [6.684, 7.455, 4.951], [8.655, 4.179, 8.446], [10.407, 5.506, 0.798], [10.27, 2.213, 9.576], [2.04, 4.415, 4.782], [6.806, 5.423, 10.012], [4.723, 8.472, 6.787], [3.384, 2.396, 2.377], [2.546, 7.147, 4.56], [0.958, 1.577, 7.162], [2.582, 2.422, 10.229], [4.335, 6.151, 5.922], [4.728, 4.91, 3.574], [0.142, 8.301, 0.298], [2.033, 8.376, 8.411], [0.91, 5.573, 2.886], [8.625, 8.947, 6.132], [8.3, 3.986, 0.792], [5.489, 0.723, 7.816], [4.708, 7.754, 3.141], [2.841, 10.239, 3.278], [8.453, 7.397, 10.285], [7.758, 9.678, 9.003], [7.677, 1.574, 9.801], [0.801, 0.038, 9.75], [5.503, 10.289, 4.813], [9.858, 5.315, 4.634], [2.861, 9.956, 0.445], [10.309, 9.066, 8.45], [3.057, 0.489, 8.08], [10.26, 6.403, 8.712], [6.329, 5.309, 6.756], [0.849, 1.024, 1.402], [6.861, 8.266, 1.427], [7.71, 3.919, 3.516], [5.86, 3.383, 8.276], [2.39, 9.383, 6.093], [1.918, 6.428, 10.215], [5.564, 3.507, 1.435], [6.701, 7.487, 8.133], [8.807, 1.124, 4.411], [8.875, 6.455, 6.641], [3.877, 6.135, 8.287], [8.332, 9.042, 3.469], [4.54, 6.879, 0.35], [0.179, 9.628, 2.625], [2.131, 7.912, 1.907], [5.969, 2.235, 4.004], [5.134, 1.714, 10.357]], "Ti": [[1.201, 9.719, 0.974]]}}, "structure_relaxed_by_dft": {"cubic_cell_side_angstrom": 10.654, "positions_angstrom": {"Al": [[0.97, 6.025, 4.647], [4.649, 4.865, 7.279], [1.059, 1.669, 10.427], [4.152, 6.385, 4.136], [9.238, 10.511, 5.689], [5.917, 7.084, 6.523], [3.776, 3.291, 0.827], [0.769, 7.604, 9.395], [5.937, 3.816, 3.104], [7.237, 4.002, 7.373], [10.36, 5.593, 7.054], [7.642, 2.478, 4.599], [3.54, 5.788, 10.003], [1.435, 6.184, 1.266]], "Hf": [[4.058, 8.677, 1.353], [8.936, 5.403, 10.115], [6.165, 0.148, 9.571], [4.322, 0.92, 3.474], [8.925, 8.445, 1.539], [8.642, 8.028, 7.945], [2.889, 7.394, 6.826], [6.59, 3.4, 10.389], [1.566, 8.942, 4.078], [9.267, 0.219, 9.624], [6.349, 7.433, 10.201], [1.232, 10.227, 7.671], [4.306, 10.4, 6.469], [4.014, 2.225, 8.733], [8.79, 7.215, 4.691], [2.058, 2.749, 5.96], [9.788, 2.552, 7.627], [10.602, 0.976, 3.266], [1.79, 3.633, 2.944], [9.418, 4.76, 2.597], [6.317, 8.932, 3.477]], "O": [[8.738, 6.663, 2.654], [3.485, 3.526, 7.206], [10.498, 3.028, 2.619], [0.072, 7.667, 4.498], [9.34, 0.586, 7.335], [1.161, 6.369, 6.484], [8.96, 10.321, 0.809], [8.042, 2.897, 6.28], [2.601, 4.644, 1.304], [4.284, 4.158, 9.975], [5.235, 9.181, 10.224], [0.224, 10.373, 5.046], [3.583, 1.384, 5.408], [1.387, 1.963, 4.202], [0.315, 3.944, 6.888], [5.261, 10.241, 2.212], [6.681, 7.447, 4.949], [8.634, 4.153, 8.458], [10.397, 5.522, 0.799], [10.258, 2.218, 9.565], [2.034, 4.414, 4.781], [6.807, 5.422, 10.013], [4.719, 8.459, 6.772], [3.384, 2.391, 2.364], [2.551, 7.135, 4.554], [0.944, 1.581, 7.131], [2.585, 2.411, 10.224], [4.33, 6.135, 5.914], [4.711, 4.895, 3.562], [0.136, 8.303, 0.29], [2.034, 8.382, 8.396], [0.909, 5.559, 2.883], [8.619, 8.938, 6.13], [8.298, 3.992, 0.808], [5.462, 0.711, 7.828], [4.696, 7.75, 3.144], [2.833, 10.226, 3.23], [8.45, 7.403, 10.27], [7.748, 9.676, 8.99], [7.669, 1.573, 9.807], [0.789, 0.051, 9.726], [5.48, 10.272, 4.801], [9.858, 5.306, 4.651], [2.851, 9.95, 0.433], [10.306, 9.029, 8.447], [3.025, 0.503, 8.048], [10.248, 6.383, 8.7], [6.319, 5.3, 6.766], [0.84, 1.022, 1.393], [6.859, 8.239, 1.44], [7.705, 3.923, 3.522], [5.867, 3.36, 8.281], [2.388, 9.378, 6.074], [1.909, 6.437, 10.202], [5.561, 3.509, 1.43], [6.683, 7.484, 8.131], [8.799, 1.128, 4.41], [8.852, 6.447, 6.643], [3.86, 6.128, 8.284], [8.337, 9.028, 3.478], [4.527, 6.87, 0.356], [0.176, 9.616, 2.618], [2.123, 7.892, 1.912], [5.966, 2.231, 3.99], [5.124, 1.719, 10.358]], "Ti": [[1.195, 9.719, 0.966]]}}, "run_times": ["melt and quench on the learned potential PET-MAD-S 1.6 (with VASP's single points, to correct its pressure), 6 runs (101 to 104 atoms): 6,674 to 10,040 s each on 4 vCPUs (AMD EPYC).", "r²SCAN+rVV10 relaxation in VASP, 6 runs (101 to 104 atoms): 295 to 1,325 s each on 16 vCPUs (AMD EPYC).", "r²SCAN response to a field in VASP, 4 runs (101 to 104 atoms): 1,362 to 1,843 s each on 16 vCPUs (AMD EPYC).", "r²SCAN+rVV10 force constants in VASP, 4 runs (101 to 104 atoms): 742 to 1,242 s each on 16 vCPUs (AMD EPYC, Intel Xeon).", "r²SCAN+rVV10 elastic constants in VASP, 6 runs (101 to 104 atoms): 1,082 to 2,676 s each on 16 vCPUs (AMD EPYC, Intel Xeon).", "HSE06 levels in VASP, 4 runs (101 to 104 atoms): 173 to 279 s each on 16 vCPUs (AMD EPYC).", "r²SCAN optical spectrum in VASP, 4 runs (101 to 104 atoms): 708 to 908 s each on 16 vCPUs (AMD EPYC, Intel Xeon)."]}